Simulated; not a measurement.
{"material": "TiNi₂Ga on AlGaN₂(0001)", "family": "contacts to nitride semiconductors", "design": {"semiconductor": "AlGaN2", "face": "(0001)", "contact": "TiNi2Ga"}, "name": "TiNi₂Ga on AlGaN₂(0001)", "semiconductor": "AlGaN2", "semiconductor_face": "(0001)", "contact": "TiNi2Ga", "contact_structure": "relaxed from COD 1522461", "contact_space_group": "Fm-3m", "spin": "none, so any magnetic order is left out", "terminating_element": null, "segregated_element": null, "method": "Periodic cells of alternating semiconductor and contact, each with two interfaces and its own orientation of the contact, which takes the strain. The learned potential PET-MAD chose each cell's endings and arrangement. Our DFT code then relaxed all but the semiconductor's middle in r²SCAN (PAW, 480 eV). A barrier joins r²SCAN's Fermi level to the bulk's HSE06 band edges through the electrostatic potential in that middle, with spin–orbit coupling in the valence edge. It is the named face's, and the interface energy is the mean of that face's and the opposite one's. The interface energy is against the bulk semiconductor and the strained contact, whose strain energy is the learned potential's, at the chemical potentials given, which are in the middle of any range that is left free, and against the pure element for any added atoms. That with no reservoir has each cell at the potentials that favour it least, of those that the two crystals allow with the difference between the two mixed elements held as given. A relaxation has settled once its forces are under 0.12 eV/Å and the next step promises under 0.03 eV, or once they are under 0.35 eV/Å and two steps have gained under 0.03 eV.", "check_against_measurements": {"summary": "This method failed its comparison with measurements on such contacts. Against published electron barriers of 13 contacts on GaN and AlN, it was 1.16 eV off (root mean square), though studies of n-type and p-type layers differ by more than that among themselves. Within one study, the difference between two contacts was 1.00 eV off, which is worse than the 0.42 eV of predicting none. AlGaN₂, BN, most compounds and interface energies are unchecked. That comparison came before the search was made to favour stoichiometric faces, and a rerun of most of its cases was still worse than predicting none. The calculated gaps of GaN and AlN are 3.15 and 5.61 eV, against a measured 3.43 (Liu et al., MRS Proceedings) and 6.02 (Physical Review B 82, 075208, 2010). So these values are this method's, and aren't known to be a real contact's.", "properties": {}}, "notes": ["across this face the ordered alloy is a stack of pure planes, and each face is tried with only three of its four endings, so which parent compound's layer the contact meets, and a surplus of up to a plane, needn't be a preference", "on this polar face the barrier is rough, as the potential's slope in the semiconductor's middle is followed in a straight line to the face", "every interface is clean and at 0 K; the search lets the outer 3 to 4 Å of each crystal mix, which for a reactive metal can take up most or all of the contact, as that may be only 11 Å thick", "the search is short and can miss the lowest arrangement, and the barriers have no image lowering or band bending", "the k-mesh is shifted to leave out the zone's centre, so states at a band's very edge aren't sampled; a negative barrier means that the Fermi level lies in the band, and its size is rough", "VASP supplied the band edges' small steps from the k-mesh to the true extrema, and the spin–orbit shift", "the two mixed elements' chemical potentials differ as the energies of formation of AlN and GaN do, or as nearly as the contact allows", "in choosing the cells, any more or less N than a stoichiometric face has was priced at whichever end of the semiconductor's range of chemical potentials favours it least", "AlGaN₂ is an ordered crystal, which stands for the alloy with equal parts", "the search could add or remove outer atoms, so the element that meets the contact needn't be the one that usually ends this face"], "electron_barrier_eV": 1.66, "hole_barrier_eV": 2.52, "hse06_band_gap_eV": 4.18, "interface_energy_J_per_m2": 1.42, "interface_energy_with_no_reservoir_J_per_m2": 2.59, "values_are": "means over the cells", "cells_without_a_result": 0, "barrier_standard_error_eV": 0.19, "barrier_standard_error_is": "from the 0.27 eV by which such a contact's cells usually scatter", "chemical_potentials_against_the_elements_eV": {"Al": -2.6, "Ga": -0.65, "N": -0.65, "Ti": -0.8, "Ni": -0.4}, "cells": [{"contact_face": "(111)", "contact_strains_percent": [0.9, 0.9], "area_angstrom2": 60.0, "formula": "Al28Ga43N61Ni32Ti21", "electron_barrier_eV": 1.68, "hole_barrier_eV": 2.51, "interface_energy_J_per_m2": 1.13, "rough_electron_barrier_at_the_opposite_face_eV": 0.99, "k_mesh": [4, 4, 1], "largest_force_eV_per_angstrom": 0.108, "relaxation_settled": true, "thickest_mixed_layer_angstrom": 0.7, "contact_atoms": 69, "contact_atoms_over_3.6_angstrom_from_the_semiconductors": 45, "structure_from_the_learned_potential": {"lattice_angstrom": [[-1.573, 8.172, 0.0], [-6.291, -5.448, 0.0], [0.023, -0.743, 36.484]], "species": ["Ni", "Ni", "Ni", "Ni", "Ga", "Ga", "Ga", "Ga", "Ni", "Ni", "Ni", "Ni", "Ti", "Ti", "Ti", "Ti", "N", "N", "N", "N", "N", "N", "N", "Ga", "Ga", "Ti", "Ga", "Ga", "Ga", "Ga", "N", "N", "N", "N", "N", "N", "N", "Al", "Al", "Al", "Al", "Al", "Al", "Al", "N", "N", "N", "N", "N", "N", "N", "Ga", "Ga", "Ga", "Ga", "Ga", "Ga", "Ga", "N", "N", "N", "N", "N", "N", "N", "Al", "Al", "Al", "Al", "Al", "Al", "Al", "N", "N", "N", "N", "N", "N", "N", "Ga", "Ga", "Ga", "Ga", "Ga", "Ga", "Ga", "N", "N", "N", "N", "N", "N", "N", "Al", "Al", "Al", "Al", "Al", "Al", "Al", "N", "N", "N", "N", "N", "N", "N", "Ga", "Ga", "Ga", "Ga", "Ga", "Ga", "Ga", "Al", "Al", "N", "N", "N", "N", "N", "Al", "Al", "Al", "N", "N", "Al", "Al", "N", "N", "N", "N", "Ti", "Ti", "N", "Ti", "Ti", "Ni", "Ni", "Ni", "Ni", "Ga", "Ga", "Ga", "Ga", "Ni", "Ni", "Ni", "Ni", "Ti", "Ti", "Ti", "Ti", "Ni", "Ni", "Ni", "Ni", "Ga", "Ga", "Ga", "Ga", "Ni", "Ni", "Ni", "Ni", "Ti", "Ti", "Ti", "Ti", "Ni", "Ni", "Ni", "Ni", "Ga", "Ga", "Ga", "Ga", "Ni", "Ni", "Ni", "Ni", "Ti", "Ti", "Ti", "Ti"], "cartesian_positions_angstrom": [[-1.354, 2.436, -15.008], [-5.236, 3.806, -14.862], [-4.385, -0.301, -14.672], [-2.115, 6.591, -14.595], [-6.774, -0.736, -14.004], [-3.635, 2.015, -13.978], [-6.055, -4.709, -13.837], [-2.892, -2.08, -13.783], [-6.022, 1.653, -13.393], [-2.127, 0.217, -13.236], [-2.875, 4.323, -13.254], [-5.165, -2.458, -12.754], [-1.344, 2.621, -12.454], [-5.205, 3.61, -12.291], [-4.767, 0.033, -12.154], [-1.676, 6.404, -12.104], [-4.711, -2.779, -10.677], [-6.264, 0.027, -10.604], [-3.334, 0.024, -10.617], [-1.608, 8.036, -10.512], [-1.557, 2.682, -10.49], [-4.738, 2.837, -10.492], [-3.047, 5.572, -10.459], [-6.241, -3.714, -9.919], [-3.198, 1.844, -9.908], [-1.681, -0.826, -9.887], [-1.527, 4.518, -9.858], [-6.254, 1.821, -9.818], [-4.659, 4.653, -9.811], [-4.78, -1.032, -9.768], [-6.273, -3.648, -7.949], [-3.153, 1.814, -7.943], [-1.56, 4.537, -7.918], [-1.598, -0.886, -7.91], [-6.28, 1.812, -7.89], [-4.71, 4.567, -7.894], [-4.734, -0.931, -7.871], [-1.565, 2.71, -7.343], [-1.568, 8.175, -7.316], [-4.709, 2.731, -7.312], [-3.131, 5.456, -7.307], [-3.166, 0.019, -7.292], [-6.302, 0.001, -7.288], [-4.727, -2.746, -7.279], [-4.722, -2.728, -5.421], [-6.293, 0.002, -5.426], [-3.152, 0.003, -5.43], [-4.716, 2.729, -5.441], [-0.002, 0.001, -5.444], [-1.572, 2.72, -5.46], [-3.141, 5.45, -5.439], [-6.298, -3.634, -4.747], [-1.574, 4.534, -4.751], [-4.722, -0.908, -4.742], [-6.29, 1.822, -4.749], [-1.573, -0.906, -4.751], [-3.144, 1.822, -4.75], [-4.714, 4.542, -4.747], [-6.291, -3.632, -2.798], [-1.573, 4.54, -2.798], [-4.718, -0.908, -2.798], [-6.291, 1.816, -2.798], [-1.573, -0.908, -2.798], [-3.145, 1.816, -2.798], [-4.718, 4.54, -2.798], [-4.718, -2.724, -2.226], [-6.291, 0.0, -2.226], [-3.145, 0.0, -2.226], [-4.718, 2.724, -2.226], [0.0, 0.0, -2.226], [-1.573, 2.724, -2.226], [-3.145, 5.448, -2.226], [-4.718, -2.724, -0.334], [-6.291, 0.0, -0.334], [-3.145, 0.0, -0.334], [-4.718, 2.724, -0.334], [0.0, 0.0, -0.334], [-1.573, 2.724, -0.334], [-3.145, 5.448, -0.334], [-6.291, -3.632, 0.334], [-1.573, 4.54, 0.334], [-4.718, -0.908, 0.334], [-6.291, 1.816, 0.334], [-1.573, -0.908, 0.334], [-3.145, 1.816, 0.334], [-4.718, 4.54, 0.334], [-6.291, -3.632, 2.3], [-1.573, 4.54, 2.3], [-4.718, -0.908, 2.3], [-6.291, 1.816, 2.3], [-1.573, -0.908, 2.3], [-3.145, 1.816, 2.3], [-4.718, 4.54, 2.3], [-4.718, -2.724, 2.872], [-6.291, 0.0, 2.872], [-3.145, 0.0, 2.872], [-4.718, 2.724, 2.872], [0.0, 0.0, 2.872], [-1.573, 2.724, 2.872], [-3.145, 5.448, 2.872], [-4.712, -2.735, 4.818], [-6.312, 0.011, 4.769], [-3.136, 0.012, 4.769], [-4.708, 2.714, 4.778], [-0.016, -0.008, 4.789], [-1.583, 2.731, 4.786], [-3.134, 5.451, 4.779], [-6.321, -3.644, 5.382], [-1.575, 4.54, 5.449], [-4.723, -0.869, 5.341], [-6.29, 1.828, 5.411], [-1.594, -0.917, 5.447], [-3.142, 1.813, 5.458], [-4.673, 4.519, 5.397], [-4.688, -2.706, 7.541], [-6.291, 0.021, 7.923], [-4.746, -0.897, 7.314], [-4.68, 4.548, 7.422], [-3.146, 1.809, 7.433], [-1.567, 4.531, 7.439], [-6.273, -3.63, 7.437], [-3.225, -0.01, 8.008], [-4.721, 2.739, 8.018], [-1.573, 2.709, 8.038], [-1.62, -0.915, 7.435], [-6.293, 1.841, 7.386], [-3.113, 5.457, 8.067], [-7.884, 2.69, 7.949], [-3.561, -0.23, 9.874], [-4.611, 2.707, 9.89], [-1.426, 2.688, 9.923], [-3.013, 5.484, 9.96], [-6.049, -3.687, 10.322], [-5.045, 0.892, 10.398], [-0.172, 0.047, 9.781], [-1.776, -0.807, 10.486], [-3.003, 3.625, 10.605], [-4.32, -1.116, 11.635], [-5.297, 3.109, 11.753], [-2.094, 5.704, 11.828], [-1.475, 1.843, 11.85], [-7.593, 2.56, 12.532], [-6.74, -1.43, 12.419], [-4.457, 5.288, 12.548], [-3.644, 1.249, 12.66], [-5.285, -3.301, 12.801], [-5.967, 0.78, 12.924], [-2.054, -0.612, 13.082], [-2.855, 3.545, 13.257], [-2.023, 5.779, 14.152], [-5.299, 3.066, 14.12], [-1.236, 1.666, 14.148], [-4.438, -1.096, 14.057], [-3.644, 1.22, 15.09], [-6.744, -1.539, 15.007], [-4.376, 5.264, 15.073], [-7.591, 2.587, 15.147], [-2.092, -0.614, 15.753], [-5.183, -3.318, 15.802], [-2.828, 3.476, 15.801], [-5.998, 0.756, 15.725], [-2.088, 5.784, 16.702], [-5.201, 3.023, 16.621], [-1.264, 1.631, 16.614], [-4.433, -1.028, 16.602], [-6.778, -1.501, 17.479], [-3.645, 1.222, 17.51], [-7.559, 2.579, 17.56], [-4.437, 5.315, 17.536], [-2.076, -0.603, 18.313], [-5.21, -3.292, 18.453], [-2.84, 3.529, 18.33], [-5.998, 0.732, 18.278], [-2.076, 5.789, 19.243], [-5.21, 3.047, 19.146], [-1.287, 1.674, 19.081], [-4.413, -1.03, 19.201], [-6.763, -1.564, 19.959], [-3.609, 1.278, 19.996], [-7.557, 2.696, 20.099], [-4.501, 5.31, 20.073], [-5.207, -3.277, 21.009], [-2.062, -0.594, 20.882], [-6.016, 0.78, 20.747], [-2.849, 3.569, 20.841]]}, "structure_relaxed_in_r2scan": {"lattice_angstrom": [[-1.573, 8.172, 0.0], [-6.291, -5.448, 0.0], [-0.036, -0.759, 36.481]], "species": ["Ni", "Ni", "Ni", "Ni", "Ga", "Ga", "Ga", "Ga", "Ni", "Ni", "Ni", "Ni", "Ti", "Ti", "Ti", "Ti", "N", "N", "N", "N", "N", "N", "N", "Ga", "Ga", "Ti", "Ga", "Ga", "Ga", "Ga", "N", "N", "N", "N", "N", "N", "N", "Al", "Al", "Al", "Al", "Al", "Al", "Al", "N", "N", "N", "N", "N", "N", "N", "Ga", "Ga", "Ga", "Ga", "Ga", "Ga", "Ga", "N", "N", "N", "N", "N", "N", "N", "Al", "Al", "Al", "Al", "Al", "Al", "Al", "N", "N", "N", "N", "N", "N", "N", "Ga", "Ga", "Ga", "Ga", "Ga", "Ga", "Ga", "N", "N", "N", "N", "N", "N", "N", "Al", "Al", "Al", "Al", "Al", "Al", "Al", "N", "N", "N", "N", "N", "N", "N", "Ga", "Ga", "Ga", "Ga", "Ga", "Ga", "Ga", "Al", "Al", "N", "N", "N", "N", "N", "Al", "Al", "Al", "N", "N", "Al", "Al", "N", "N", "N", "N", "Ti", "Ti", "N", "Ti", "Ti", "Ni", "Ni", "Ni", "Ni", "Ga", "Ga", "Ga", "Ga", "Ni", "Ni", "Ni", "Ni", "Ti", "Ti", "Ti", "Ti", "Ni", "Ni", "Ni", "Ni", "Ga", "Ga", "Ga", "Ga", "Ni", "Ni", "Ni", "Ni", "Ti", "Ti", "Ti", "Ti", "Ni", "Ni", "Ni", "Ni", "Ga", "Ga", "Ga", "Ga", "Ni", "Ni", "Ni", "Ni", "Ti", "Ti", "Ti", "Ti"], "cartesian_positions_angstrom": [[-1.304, 2.457, -14.972], [-5.151, 3.764, -14.852], [-4.37, -0.389, -14.629], [-2.056, 6.59, -14.62], [-6.755, -0.746, -14.0], [-3.608, 1.969, -14.01], [-6.018, -4.698, -13.838], [-2.819, -2.116, -13.826], [-6.011, 1.666, -13.383], [-2.081, 0.203, -13.219], [-2.848, 4.258, -13.301], [-5.135, -2.412, -12.826], [-1.344, 2.573, -12.464], [-5.182, 3.646, -12.321], [-4.754, 0.06, -12.182], [-1.701, 6.395, -12.135], [-4.702, -2.778, -10.628], [-6.26, 0.022, -10.568], [-3.333, 0.023, -10.558], [-1.614, 8.035, -10.454], [-1.546, 2.676, -10.486], [-4.727, 2.845, -10.483], [-3.058, 5.563, -10.402], [-6.233, -3.714, -9.92], [-3.193, 1.848, -9.912], [-1.686, -0.831, -9.897], [-1.526, 4.51, -9.875], [-6.242, 1.821, -9.842], [-4.668, 4.647, -9.804], [-4.783, -1.032, -9.774], [-6.273, -3.644, -7.92], [-3.154, 1.821, -7.914], [-1.561, 4.534, -7.9], [-1.598, -0.886, -7.893], [-6.276, 1.811, -7.875], [-4.714, 4.562, -7.864], [-4.737, -0.929, -7.852], [-1.565, 2.712, -7.346], [-1.568, 8.172, -7.333], [-4.711, 2.731, -7.316], [-3.131, 5.458, -7.323], [-3.167, 0.019, -7.306], [-6.302, 0.001, -7.3], [-4.727, -2.742, -7.284], [-4.721, -2.729, -5.405], [-6.293, 0.001, -5.414], [-3.151, 0.003, -5.42], [-4.714, 2.728, -5.423], [-0.002, -0.001, -5.434], [-1.57, 2.719, -5.442], [-3.139, 5.451, -5.428], [-6.297, -3.637, -4.756], [-1.573, 4.534, -4.76], [-4.721, -0.908, -4.752], [-6.291, 1.821, -4.759], [-1.572, -0.907, -4.761], [-3.143, 1.82, -4.758], [-4.712, 4.542, -4.756], [-6.291, -3.632, -2.798], [-1.573, 4.54, -2.798], [-4.718, -0.908, -2.798], [-6.291, 1.816, -2.798], [-1.573, -0.908, -2.798], [-3.145, 1.816, -2.798], [-4.718, 4.54, -2.798], [-4.718, -2.724, -2.226], [-6.291, 0.0, -2.226], [-3.145, 0.0, -2.226], [-4.718, 2.724, -2.226], [0.0, 0.0, -2.226], [-1.573, 2.724, -2.226], [-3.145, 5.448, -2.226], [-4.718, -2.724, -0.334], [-6.291, 0.0, -0.334], [-3.145, 0.0, -0.334], [-4.718, 2.724, -0.334], [0.0, 0.0, -0.334], [-1.573, 2.724, -0.334], [-3.145, 5.448, -0.334], [-6.291, -3.632, 0.334], [-1.573, 4.54, 0.334], [-4.718, -0.908, 0.334], [-6.291, 1.816, 0.334], [-1.573, -0.908, 0.334], [-3.145, 1.816, 0.334], [-4.718, 4.54, 0.334], [-6.291, -3.632, 2.3], [-1.573, 4.54, 2.3], [-4.718, -0.908, 2.3], [-6.291, 1.816, 2.3], [-1.573, -0.908, 2.3], [-3.145, 1.816, 2.3], [-4.718, 4.54, 2.3], [-4.718, -2.724, 2.872], [-6.291, 0.0, 2.872], [-3.145, 0.0, 2.872], [-4.718, 2.724, 2.872], [0.0, 0.0, 2.872], [-1.573, 2.724, 2.872], [-3.145, 5.448, 2.872], [-4.709, -2.738, 4.757], [-6.302, 0.004, 4.753], [-3.14, 0.008, 4.756], [-4.713, 2.727, 4.768], [-0.012, -0.006, 4.766], [-1.578, 2.732, 4.766], [-3.143, 5.446, 4.771], [-6.299, -3.632, 5.401], [-1.57, 4.544, 5.458], [-4.723, -0.902, 5.377], [-6.289, 1.82, 5.427], [-1.588, -0.915, 5.448], [-3.144, 1.816, 5.456], [-4.702, 4.536, 5.446], [-4.717, -2.7, 7.838], [-6.264, 0.007, 7.995], [-4.737, -0.915, 7.305], [-4.698, 4.556, 7.437], [-3.148, 1.81, 7.413], [-1.559, 4.538, 7.424], [-6.291, -3.633, 7.369], [-3.217, -0.014, 7.989], [-4.724, 2.733, 8.031], [-1.565, 2.71, 8.018], [-1.606, -0.911, 7.416], [-6.291, 1.831, 7.377], [-3.108, 5.459, 8.06], [-7.871, 2.709, 7.938], [-3.488, -0.208, 9.861], [-4.565, 2.698, 9.904], [-1.416, 2.721, 9.906], [-2.961, 5.5, 9.954], [-6.036, -3.616, 10.336], [-4.974, 0.883, 10.424], [-0.16, 0.106, 9.77], [-1.724, -0.786, 10.468], [-2.966, 3.651, 10.574], [-4.283, -1.132, 11.666], [-5.269, 3.124, 11.751], [-2.021, 5.712, 11.839], [-1.448, 1.845, 11.874], [-7.535, 2.55, 12.498], [-6.707, -1.433, 12.463], [-4.419, 5.29, 12.556], [-3.589, 1.226, 12.677], [-5.239, -3.313, 12.849], [-5.913, 0.78, 12.966], [-1.992, -0.628, 13.049], [-2.833, 3.532, 13.194], [-2.013, 5.769, 14.152], [-5.253, 3.063, 14.109], [-1.213, 1.665, 14.153], [-4.411, -1.086, 14.06], [-3.647, 1.22, 15.096], [-6.752, -1.555, 15.048], [-4.376, 5.286, 15.087], [-7.577, 2.565, 15.104], [-2.066, -0.605, 15.766], [-5.175, -3.326, 15.767], [-2.832, 3.482, 15.773], [-5.995, 0.747, 15.73], [-2.066, 5.768, 16.72], [-5.214, 3.039, 16.653], [-1.241, 1.68, 16.647], [-4.419, -1.036, 16.603], [-6.759, -1.513, 17.496], [-3.617, 1.212, 17.492], [-7.558, 2.577, 17.534], [-4.43, 5.31, 17.527], [-2.061, -0.619, 18.342], [-5.199, -3.326, 18.368], [-2.829, 3.51, 18.284], [-5.973, 0.734, 18.273], [-2.062, 5.773, 19.237], [-5.214, 3.039, 19.154], [-1.261, 1.661, 19.106], [-4.405, -1.069, 19.19], [-6.742, -1.564, 19.99], [-3.608, 1.247, 19.937], [-7.577, 2.623, 20.093], [-4.466, 5.31, 20.076], [-5.204, -3.328, 20.997], [-2.079, -0.603, 20.89], [-5.992, 0.748, 20.737], [-2.852, 3.531, 20.788]]}}, {"contact_face": "(111)", "contact_strains_percent": [0.9, 0.9], "area_angstrom2": 60.0, "formula": "Al28Ga50N63Ni32Ti20", "electron_barrier_eV": 1.65, "hole_barrier_eV": 2.53, "interface_energy_J_per_m2": 1.71, "rough_electron_barrier_at_the_opposite_face_eV": 1.08, "k_mesh": [4, 4, 1], "largest_force_eV_per_angstrom": 0.074, "relaxation_settled": true, "thickest_mixed_layer_angstrom": 0.0, "contact_atoms": 68, "contact_atoms_over_3.6_angstrom_from_the_semiconductors": 48, "structure_from_the_learned_potential": {"lattice_angstrom": [[-1.573, 8.172, 0.0], [-6.291, -5.448, 0.0], [-1.585, 0.942, 37.734]], "species": ["Ni", "Ni", "Ni", "Ni", "Ga", "Ga", "Ga", "Ga", "Ni", "Ni", "Ni", "Ni", "Ti", "Ti", "Ti", "Ti", "N", "N", "N", "N", "N", "N", "N", "Ga", "Ga", "Ga", "Ga", "Ga", "Ga", "Ga", "N", "N", "N", "N", "N", "N", "N", "Al", "Al", "Al", "Al", "Al", "Al", "Al", "N", "N", "N", "N", "N", "N", "N", "Ga", "Ga", "Ga", "Ga", "Ga", "Ga", "Ga", "N", "N", "N", "N", "N", "N", "N", "Al", "Al", "Al", "Al", "Al", "Al", "Al", "N", "N", "N", "N", "N", "N", "N", "Ga", "Ga", "Ga", "Ga", "Ga", "Ga", "Ga", "N", "N", "N", "N", "N", "N", "N", "Al", "Al", "Al", "Al", "Al", "Al", "Al", "N", "N", "N", "N", "N", "N", "N", "Ga", "Ga", "Ga", "Ga", "Ga", "Ga", "Ga", "Al", "Al", "Al", "N", "N", "N", "N", "N", "N", "N", "Al", "Al", "Al", "Al", "N", "N", "N", "Ga", "Ga", "Ga", "N", "N", "N", "N", "Ga", "Ga", "Ga", "Ti", "Ti", "Ti", "Ti", "Ni", "Ni", "Ni", "Ni", "Ni", "Ga", "Ga", "Ga", "Ga", "Ni", "Ni", "Ni", "Ti", "Ti", "Ti", "Ti", "Ni", "Ni", "Ni", "Ni", "Ga", "Ga", "Ga", "Ga", "Ni", "Ni", "Ni", "Ni", "Ti", "Ti", "Ti", "Ti", "Ni", "Ni", "Ni", "Ni", "Ga", "Ga", "Ga", "Ga", "Ni", "Ni", "Ni", "Ni", "Ti", "Ti", "Ti", "Ti"], "cartesian_positions_angstrom": [[-4.737, -2.744, -14.986], [-1.622, -0.066, -14.623], [-2.352, 4.03, -14.595], [-5.532, 1.405, -14.628], [-7.072, 3.214, -13.834], [-3.99, 5.869, -13.833], [-6.281, -0.949, -13.84], [-3.158, 1.79, -13.775], [-1.583, 6.356, -13.284], [-4.72, 3.484, -12.83], [-0.919, 2.352, -12.808], [-3.802, -0.403, -12.81], [-4.733, -2.724, -12.428], [-1.297, 0.009, -12.104], [-2.496, 4.333, -12.095], [-5.651, 1.112, -12.109], [-3.035, -0.044, -10.737], [-1.594, 2.839, -10.736], [-4.808, 2.644, -10.743], [-3.071, 5.34, -10.447], [-6.24, 0.115, -10.452], [-4.721, -2.726, -10.465], [-0.13, -0.015, -10.455], [-3.147, 1.814, -10.029], [-6.363, -3.597, -9.913], [-4.651, -0.867, -9.915], [-4.718, 4.456, -9.917], [-1.616, -1.049, -9.722], [-6.39, 1.921, -9.724], [-1.431, 4.57, -9.717], [-3.145, 1.815, -8.016], [-4.696, -0.893, -7.95], [-6.316, -3.622, -7.949], [-4.716, 4.512, -7.95], [-1.589, -0.932, -7.839], [-6.302, 1.842, -7.84], [-1.543, 4.536, -7.835], [-4.719, -2.725, -7.362], [-4.697, 2.724, -7.315], [-1.583, 2.704, -7.314], [-3.156, 0.018, -7.315], [-0.02, 0.026, -7.28], [-3.159, 5.417, -7.28], [-6.256, 0.004, -7.279], [-4.72, -2.723, -5.47], [-6.283, 0.0, -5.419], [-3.15, 0.011, -5.443], [-4.708, 2.723, -5.443], [-0.004, 0.008, -5.42], [-1.582, 2.716, -5.442], [-3.152, 5.441, -5.42], [-6.289, -3.622, -4.75], [-1.572, 4.536, -4.748], [-4.712, -0.914, -4.75], [-6.288, 1.821, -4.748], [-1.578, -0.906, -4.748], [-3.147, 1.817, -4.739], [-4.728, 4.538, -4.75], [-6.291, -3.632, -2.798], [-1.573, 4.54, -2.798], [-4.718, -0.908, -2.798], [-6.291, 1.816, -2.798], [-1.573, -0.908, -2.798], [-3.145, 1.816, -2.798], [-4.718, 4.54, -2.798], [-4.718, -2.724, -2.226], [-6.291, 0.0, -2.226], [-3.145, 0.0, -2.226], [-4.718, 2.724, -2.226], [0.0, 0.0, -2.226], [-1.573, 2.724, -2.226], [-3.145, 5.448, -2.226], [-4.718, -2.724, -0.334], [-6.291, 0.0, -0.334], [-3.145, 0.0, -0.334], [-4.718, 2.724, -0.334], [0.0, 0.0, -0.334], [-1.573, 2.724, -0.334], [-3.145, 5.448, -0.334], [-6.291, -3.632, 0.334], [-1.573, 4.54, 0.334], [-4.718, -0.908, 0.334], [-6.291, 1.816, 0.334], [-1.573, -0.908, 0.334], [-3.145, 1.816, 0.334], [-4.718, 4.54, 0.334], [-6.291, -3.632, 2.3], [-1.573, 4.54, 2.3], [-4.718, -0.908, 2.3], [-6.291, 1.816, 2.3], [-1.573, -0.908, 2.3], [-3.145, 1.816, 2.3], [-4.718, 4.54, 2.3], [-4.718, -2.724, 2.872], [-6.291, 0.0, 2.872], [-3.145, 0.0, 2.872], [-4.718, 2.724, 2.872], [0.0, 0.0, 2.872], [-1.573, 2.724, 2.872], [-3.145, 5.448, 2.872], [-4.721, -2.726, 4.777], [-6.288, 0.0, 4.777], [-3.159, -0.004, 4.769], [-4.719, 2.726, 4.779], [0.001, 0.013, 4.77], [-1.575, 2.728, 4.777], [-3.137, 5.44, 4.769], [-6.296, -3.62, 5.434], [-1.562, 4.541, 5.434], [-4.725, -0.917, 5.436], [-6.297, 1.818, 5.417], [-1.574, -0.907, 5.384], [-3.145, 1.811, 5.417], [-4.715, 4.546, 5.42], [-4.71, -2.77, 7.992], [-1.619, 2.74, 7.98], [-6.254, 0.032, 7.987], [-1.573, -0.91, 7.331], [-4.694, 4.552, 7.402], [-6.31, 1.832, 7.398], [-3.15, 1.789, 7.397], [-6.314, -3.61, 7.428], [-4.724, -0.94, 7.432], [-1.542, 4.552, 7.43], [-1.617, 8.185, 7.909], [-3.112, 5.48, 7.919], [-3.133, -0.045, 7.917], [-4.718, 2.726, 7.909], [-0.188, 0.05, 9.811], [-3.006, 5.578, 9.828], [-3.094, -0.185, 9.823], [-6.501, -3.569, 10.565], [-4.674, -1.103, 10.581], [-1.413, 4.665, 10.568], [-4.723, 2.728, 9.779], [-6.142, 0.122, 9.933], [-4.696, -2.907, 9.941], [-1.756, 2.792, 9.918], [-6.379, 2.099, 10.54], [-4.441, 4.475, 10.552], [-3.35, 1.607, 10.543], [-1.566, -0.908, 10.776], [-5.618, 0.483, 12.434], [-4.688, -3.569, 12.42], [-2.398, 3.112, 12.444], [-7.054, 2.333, 12.923], [-3.963, 4.918, 12.956], [-3.261, 0.936, 12.932], [-1.607, -0.898, 13.486], [-6.336, -1.809, 12.671], [-4.758, 2.726, 13.918], [-3.972, -1.34, 13.819], [-1.624, 5.446, 13.822], [-0.805, 1.37, 13.814], [-2.466, 3.228, 14.833], [-4.746, -3.7, 14.819], [-5.473, 0.5, 14.831], [-3.94, 5.14, 15.47], [-7.244, 2.235, 15.453], [-3.074, 0.826, 15.454], [-6.326, -1.806, 15.385], [-0.763, 1.43, 16.388], [-4.044, -1.333, 16.391], [-1.578, 5.384, 16.393], [-4.749, 2.726, 16.373], [-1.607, -0.897, 17.161], [-4.715, -3.638, 17.256], [-2.419, 3.166, 17.27], [-5.544, 0.496, 17.269], [-3.956, 5.006, 18.068], [-7.118, 2.292, 18.048], [-3.185, 0.911, 18.054], [-6.32, -1.811, 17.868], [-4.752, 2.734, 18.907], [-1.609, 5.462, 18.873], [-3.959, -1.348, 18.872], [-0.821, 1.366, 18.872], [-1.604, -0.899, 19.652], [-4.712, -3.639, 19.761], [-2.426, 3.174, 19.782], [-5.529, 0.499, 19.783], [-3.957, 5.002, 20.595], [-7.104, 2.289, 20.578], [-3.182, 0.918, 20.583], [-6.321, -1.81, 20.372], [-4.748, 2.741, 21.433], [-1.554, 5.414, 21.37], [-4.025, -1.348, 21.374], [-0.803, 1.427, 21.378], [-5.539, 0.474, 22.343], [-2.393, 3.188, 22.336], [-4.745, -3.612, 22.317], [-1.602, -0.9, 22.134]]}, "structure_relaxed_in_r2scan": {"lattice_angstrom": [[-1.573, 8.172, 0.0], [-6.291, -5.448, 0.0], [-1.586, 0.856, 37.887]], "species": ["Ni", "Ni", "Ni", "Ni", "Ga", "Ga", "Ga", "Ga", "Ni", "Ni", "Ni", "Ni", "Ti", "Ti", "Ti", "Ti", "N", "N", "N", "N", "N", "N", "N", "Ga", "Ga", "Ga", "Ga", "Ga", "Ga", "Ga", "N", "N", "N", "N", "N", "N", "N", "Al", "Al", "Al", "Al", "Al", "Al", "Al", "N", "N", "N", "N", "N", "N", "N", "Ga", "Ga", "Ga", "Ga", "Ga", "Ga", "Ga", "N", "N", "N", "N", "N", "N", "N", "Al", "Al", "Al", "Al", "Al", "Al", "Al", "N", "N", "N", "N", "N", "N", "N", "Ga", "Ga", "Ga", "Ga", "Ga", "Ga", "Ga", "N", "N", "N", "N", "N", "N", "N", "Al", "Al", "Al", "Al", "Al", "Al", "Al", "N", "N", "N", "N", "N", "N", "N", "Ga", "Ga", "Ga", "Ga", "Ga", "Ga", "Ga", "Al", "Al", "Al", "N", "N", "N", "N", "N", "N", "N", "Al", "Al", "Al", "Al", "N", "N", "N", "Ga", "Ga", "Ga", "N", "N", "N", "N", "Ga", "Ga", "Ga", "Ti", "Ti", "Ti", "Ti", "Ni", "Ni", "Ni", "Ni", "Ni", "Ga", "Ga", "Ga", "Ga", "Ni", "Ni", "Ni", "Ti", "Ti", "Ti", "Ti", "Ni", "Ni", "Ni", "Ni", "Ga", "Ga", "Ga", "Ga", "Ni", "Ni", "Ni", "Ni", "Ti", "Ti", "Ti", "Ti", "Ni", "Ni", "Ni", "Ni", "Ga", "Ga", "Ga", "Ga", "Ni", "Ni", "Ni", "Ni", "Ti", "Ti", "Ti", "Ti"], "cartesian_positions_angstrom": [[-4.692, -2.692, -14.95], [-1.608, 0.14, -14.589], [-2.346, 4.188, -14.698], [-5.537, 1.481, -14.675], [-7.072, 3.287, -13.9], [-3.94, 6.014, -13.926], [-6.26, -0.866, -13.861], [-3.183, 1.924, -13.823], [-1.538, 6.418, -13.288], [-4.717, 3.744, -13.21], [-0.863, 2.34, -12.93], [-3.798, -0.33, -12.876], [-4.699, -2.635, -12.44], [-1.262, -0.007, -12.111], [-2.51, 4.361, -12.165], [-5.588, 1.241, -12.115], [-3.026, -0.045, -10.691], [-1.601, 2.829, -10.698], [-4.82, 2.596, -10.567], [-3.082, 5.329, -10.452], [-6.232, 0.112, -10.458], [-4.711, -2.73, -10.48], [-0.123, -0.022, -10.417], [-3.138, 1.802, -9.996], [-6.361, -3.601, -9.934], [-4.653, -0.859, -9.93], [-4.715, 4.428, -9.935], [-1.621, -1.057, -9.738], [-6.394, 1.88, -9.695], [-1.435, 4.559, -9.762], [-3.136, 1.802, -7.961], [-4.701, -0.904, -7.93], [-6.308, -3.63, -7.932], [-4.717, 4.508, -7.931], [-1.592, -0.943, -7.832], [-6.313, 1.823, -7.796], [-1.545, 4.528, -7.845], [-4.715, -2.734, -7.365], [-4.7, 2.714, -7.322], [-1.576, 2.7, -7.32], [-3.157, 0.003, -7.315], [-0.025, 0.017, -7.288], [-3.157, 5.406, -7.298], [-6.264, -0.012, -7.286], [-4.718, -2.73, -5.454], [-6.284, -0.009, -5.407], [-3.15, 0.0, -5.426], [-4.709, 2.717, -5.429], [-0.009, 0.003, -5.407], [-1.577, 2.713, -5.429], [-3.148, 5.434, -5.415], [-6.289, -3.628, -4.756], [-1.572, 4.53, -4.755], [-4.713, -0.921, -4.756], [-6.289, 1.815, -4.76], [-1.579, -0.915, -4.756], [-3.145, 1.811, -4.75], [-4.725, 4.532, -4.759], [-6.291, -3.632, -2.798], [-1.573, 4.54, -2.798], [-4.718, -0.908, -2.798], [-6.291, 1.816, -2.798], [-1.573, -0.908, -2.798], [-3.145, 1.816, -2.798], [-4.718, 4.54, -2.798], [-4.718, -2.724, -2.226], [-6.291, 0.0, -2.226], [-3.145, 0.0, -2.226], [-4.718, 2.724, -2.226], [0.0, 0.0, -2.226], [-1.573, 2.724, -2.226], [-3.145, 5.448, -2.226], [-4.718, -2.724, -0.334], [-6.291, 0.0, -0.334], [-3.145, 0.0, -0.334], [-4.718, 2.724, -0.334], [0.0, 0.0, -0.334], [-1.573, 2.724, -0.334], [-3.145, 5.448, -0.334], [-6.291, -3.632, 0.334], [-1.573, 4.54, 0.334], [-4.718, -0.908, 0.334], [-6.291, 1.816, 0.334], [-1.573, -0.908, 0.334], [-3.145, 1.816, 0.334], [-4.718, 4.54, 0.334], [-6.291, -3.632, 2.3], [-1.573, 4.54, 2.3], [-4.718, -0.908, 2.3], [-6.291, 1.816, 2.3], [-1.573, -0.908, 2.3], [-3.145, 1.816, 2.3], [-4.718, 4.54, 2.3], [-4.718, -2.724, 2.872], [-6.291, 0.0, 2.872], [-3.145, 0.0, 2.872], [-4.718, 2.724, 2.872], [0.0, 0.0, 2.872], [-1.573, 2.724, 2.872], [-3.145, 5.448, 2.872], [-4.717, -2.725, 4.766], [-6.288, 0.002, 4.766], [-3.153, -0.004, 4.759], [-4.718, 2.726, 4.767], [0.001, 0.009, 4.759], [-1.574, 2.726, 4.766], [-3.139, 5.444, 4.759], [-6.292, -3.625, 5.434], [-1.566, 4.542, 5.433], [-4.722, -0.913, 5.437], [-6.296, 1.819, 5.427], [-1.573, -0.907, 5.401], [-3.146, 1.81, 5.424], [-4.713, 4.545, 5.428], [-4.708, -2.749, 7.992], [-1.6, 2.732, 7.972], [-6.273, 0.022, 7.987], [-1.572, -0.907, 7.342], [-4.695, 4.55, 7.391], [-6.308, 1.832, 7.388], [-3.152, 1.793, 7.384], [-6.3, -3.617, 7.4], [-4.723, -0.925, 7.405], [-1.554, 4.548, 7.398], [-1.604, 8.187, 7.942], [-3.116, 5.471, 7.947], [-3.14, -0.033, 7.945], [-4.718, 2.726, 7.944], [-0.142, 0.049, 9.837], [-3.029, 5.55, 9.845], [-3.109, -0.144, 9.841], [-6.409, -3.543, 10.616], [-4.737, -1.027, 10.634], [-1.448, 4.574, 10.632], [-4.72, 2.728, 9.808], [-6.223, 0.084, 9.886], [-4.682, -2.822, 9.896], [-1.682, 2.747, 9.861], [-6.351, 1.984, 10.578], [-4.537, 4.509, 10.578], [-3.255, 1.694, 10.572], [-1.57, -0.905, 10.708], [-5.57, 0.507, 12.73], [-4.668, -3.629, 12.681], [-2.423, 3.116, 12.754], [-7.159, 2.313, 12.851], [-3.894, 5.021, 12.871], [-3.179, 0.817, 12.826], [-1.593, -0.913, 13.395], [-6.32, -1.816, 12.618], [-4.759, 2.723, 14.078], [-3.954, -1.349, 13.922], [-1.627, 5.449, 13.964], [-0.798, 1.341, 13.928], [-2.445, 3.215, 15.109], [-4.77, -3.697, 15.047], [-5.518, 0.47, 15.093], [-3.965, 5.117, 15.505], [-7.238, 2.225, 15.51], [-3.083, 0.824, 15.446], [-6.332, -1.828, 15.36], [-0.801, 1.431, 16.471], [-4.067, -1.329, 16.452], [-1.592, 5.366, 16.495], [-4.751, 2.713, 16.518], [-1.614, -0.913, 17.206], [-4.736, -3.635, 17.398], [-2.41, 3.178, 17.474], [-5.558, 0.495, 17.471], [-3.97, 5.009, 18.108], [-7.14, 2.288, 18.081], [-3.156, 0.897, 17.996], [-6.316, -1.801, 17.939], [-4.743, 2.719, 19.01], [-1.608, 5.466, 18.985], [-3.975, -1.32, 18.937], [-0.819, 1.394, 18.956], [-1.626, -0.855, 19.746], [-4.708, -3.589, 19.828], [-2.392, 3.192, 19.957], [-5.554, 0.506, 19.981], [-3.937, 5.023, 20.65], [-7.117, 2.308, 20.653], [-3.186, 0.93, 20.657], [-6.311, -1.79, 20.508], [-4.734, 2.709, 21.53], [-1.552, 5.417, 21.504], [-3.994, -1.35, 21.417], [-0.824, 1.428, 21.437], [-5.528, 0.492, 22.475], [-2.389, 3.201, 22.447], [-4.716, -3.611, 22.294], [-1.603, -0.862, 22.237]]}}], "notes_on_the_results": {"notes": ["the search could add or remove atoms at the chemical potentials given, as if from a reservoir, and the interface energy includes what that gained; had the two crystals been their only source, with pure elements left over or the alloy's proportions shifted, the same cells would give 2.59 J/m², or less if those elements reacted in turn"]}, "run_times": ["structure search with the learned potential PET-MAD, 2 runs (185 to 193 atoms): 813 to 855 s each on 16 vCPUs (AMD EPYC).", "r²SCAN relaxation in our DFT code, 2 runs (185 to 193 atoms): 398 to 567 s each on 16 vCPUs (AMD EPYC).", "r²SCAN single point in our DFT code (185 atoms): 3,828 s on 16 vCPUs (Intel Xeon).", "r²SCAN single point in our DFT code (193 atoms): 252 s on 16 vCPUs (AMD EPYC)."]}